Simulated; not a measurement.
{"formula": "Mn3Pa2O8", "space_group": "C2/m", "property": "relaxed structure and formation energy", "method": {"name": "r²SCAN+U (U = 1.7 eV on Mn)", "program": "dft", "known_error": "On oxides and halides with a U in our tests, it missed measured formation enthalpies by 0.03 eV per atom and volumes by 1% on average."}, "notes": ["The values with spin–orbit coupling rest on a further run, with no atom moved and the spins started along c. All the others leave it out. With Pa to Cm we haven't tested the coupling's effect on the formation energy against measurement, and it can differ much between functionals and between programs.", "The hull is built from a list of measured and predicted phases of these elements, in the same method. Most of those were relaxed by a learned potential and then loosely by DFT, which in a few left the potential's cell as it was.", "The energies of the metals with a U, and of O₂, F₂ and Cl₂, each have a shift that is fitted to measured formation enthalpies.", "A label such as Mn1 counts that element's sites, in the structure's order.", "The formation energy is relative to Mn's fitted energy, tetragonal Pa and O₂'s fitted energy.", "Our list of phases has no other structure of this formula, so none was compared.", "Few compounds of Pa have been made, so a missing competing phase is likelier than usual.", "Protactinium has no stable isotope, so this crystal is radioactive.", "Its gap is called direct or indirect in the zone of the magnetic cell, which is twice as large as the crystal's primitive cell and folds its bands.", "In our tests on oxides of divalent Mn or Ni, the gap in r²SCAN with a U was mostly too narrow, by up to 1.8 eV.", "r²SCAN+U can choose the wrong magnetic order, or give one to a crystal that really has none."], "values": {"formation_energy_eV_per_atom": -2.984, "energy_above_hull_meV_per_atom": 92, "band_gap_eV": 1.51, "gap_is_direct": false, "least_direct_gap_eV": 1.61, "density_g_per_cm3": 7.24, "volume_Å3_per_atom": 13.32, "magnetic_order": "antiferromagnetic", "kind_of_order_is_decided_in_this_method": true, "net_moment_μB_per_formula_unit": 0.0, "formation_energy_with_spin_orbit_eV_per_atom": -2.999, "band_gap_with_spin_orbit_eV": 1.46, "dimensions_of_bonding": 3, "is_polar": false, "nearest_neighbours_Å": {"Pa–O": 2.07, "Mn–O": 2.12}, "neighbours": {"Mn1": "6 O (4 at 2.19 and 2 at 2.20 Å) [MnO₆ octahedron, angles 82 to 98°]", "Mn2": "6 O (2 at 2.12, 2 at 2.17 and 2 at 2.22 Å) [MnO₆ octahedron, angles 81 to 95°]", "Pa": "6 O at 2.07 to 2.35 Å [distorted PaO₆ trigonal prism]", "O1": "1 Pa at 2.13 Å and 3 Mn (1 at 2.20 and 2 at 2.22 Å)", "O2": "1 Pa at 2.07 Å and 2 Mn at 2.12 Å", "O3": "2 Mn at 2.17 and 2.19 Å and 2 Pa at 2.21 and 2.35 Å"}, "shortest_distances_of_other_pairs_Å": {"Mn–Mn": 2.91, "Mn–Pa": 3.37, "Pa–Pa": 3.75}, "lowest_mixture_of_other_formulas": [{"formula": "MnPa2O6", "space_group": "C2/c", "share_of_atoms": 0.692, "formation_energy_eV_per_atom": -3.568, "structure_is_from": "our own calculations"}, {"formula": "MnO", "space_group": "Fm-3m", "share_of_atoms": 0.308, "formation_energy_eV_per_atom": -1.97, "structure_is_from": "the Materials Project"}], "energy_above_that_mixture_meV_per_atom": 92}, "structure": {"cell": {"a": 11.384, "b": 6.247, "c": 5.221, "beta": 111.12}, "sites": [["Mn", "2a", 0, 0, 0], ["Mn", "4h", 0, 0.2667, 0.5], ["Pa", "4i", 0.2705, 0, 0.8209], ["O", "4i", 0.1157, 0, 0.4397], ["O", "4i", 0.3858, 0, 0.5927], ["O", "8j", 0.1284, 0.2287, 0.9213]], "relaxed_in": "r²SCAN+U (U = 1.7 eV on Mn)", "before_relaxation": {"source": "a calculated one from the Alexandria database", "space_group": "C2/m", "cell": {"a": 11.325, "b": 6.456, "c": 5.06, "beta": 111.53}, "sites": [["Mn", "2a", 0, 0, 0], ["Mn", "4h", 0, 0.2646, 0.5], ["Pa", "4i", 0.2703, 0, 0.8277], ["O", "4i", 0.1132, 0, 0.4352], ["O", "4i", 0.3824, 0, 0.5804], ["O", "8j", 0.1279, 0.2225, 0.9374]]}}, "notes_on_the_results": {"notes": ["DFT reaches this structure both by itself and after a learned potential has taken the relaxation's first steps. No distortion of lower symmetry was looked for, except any that an order of spins or orbitals brings, so the crystal may be unstable against one.", "Through its 6 O, Mn1 shares edges with 4 Mn and 2 Pa, and corners with 6 Pa. Through its 6 O, Mn2 shares edges with 4 Mn and 2 Pa, and corners with 4 Pa. Through its 6 O, Pa shares edges with 3 Mn and 2 Pa, and corners with 7 Mn.", "The relaxed crystal is itself among the listed phases, one from Alexandria.", "Occupations of the d shells' natural orbitals, out of 1 for each spin, with U = 1.7 eV on Mn: Mn1, majority 0.99 × 3, 0.98 × 2 and minority 0.09 × 2, 0.03 × 3; Mn2, majority 0.99 × 3, 0.98 × 2 and minority 0.10 × 2, 0.04, 0.03 × 2."]}, "run_times": {"relaxation_and_ground_state": ["The learned potential PET-OMat, first guess at the structure, which DFT may not use (13 atoms): 10 s on 4 vCPUs (AMD EPYC).", "r²SCAN+U single point, 8 runs (13 atoms, 60 k-points, spin-polarised): from 29 s (light settings) to 43 s on 4 vCPUs (Intel Xeon), summing to 4.4 min.", "r²SCAN+U single point, 12 runs (spin-polarised): from 11 s (26 atoms, 30 k-points, light settings) to 51 s (26 atoms, 126 k-points) on 16 vCPUs, summing to 4.7 min.", "r²SCAN+U relaxation, 3 runs (spin-polarised): from 21 s (13 atoms, 32 k-points, 8 steps) to 95 s (26 atoms, 30 k-points, 7 steps) on 16 vCPUs, summing to 3.3 min.", "r²SCAN+U single point with band energies, 4 runs (26 atoms, spin-polarised): from 19 s (24 k-points, bands at 16 k-points) to 2.6 min (126 k-points, bands at 134 k-points) on 16 vCPUs, summing to 7.5 min.", "r²SCAN+U+SOC single point with band energies (26 atoms, 24 k-points, bands at 16 k-points): 2.8 min on 16 vCPUs (AMD EPYC).", "Together these used 5.2 vCPU-hours."]}}